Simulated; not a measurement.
{"material": "TiPt₃ on ZnTe(001)", "family": "metallic compounds on III–V and II–VI semiconductors", "design": {"semiconductor": "ZnTe", "face": "(001)", "contact": "TiPt3"}, "name": "TiPt₃ on ZnTe(001)", "semiconductor": "ZnTe", "semiconductor_face": "(001)", "contact": "TiPt3", "contact_structure": "relaxed from COD 1539263", "contact_space_group": "Pm-3m", "spin": "none, so any magnetic order is left out", "terminating_element": null, "segregated_element": null, "method": "Periodic cells of alternating semiconductor and contact, each with two interfaces and its own orientation of the contact, which takes the strain. The learned potential PET-MAD chose each cell's endings and arrangement. Our DFT code then relaxed all but the semiconductor's middle in r²SCAN (PAW, 480 eV). A barrier joins r²SCAN's Fermi level to the bulk's HSE06 band edges through the electrostatic potential in that middle, with spin–orbit coupling in the valence edge. It and the interface energy are means of the cell's two interfaces. The interface energy is against the bulk semiconductor and the strained contact, whose strain energy is the learned potential's, at the chemical potentials given, which are in the middle of any range that is left free, and against the pure element for any added atoms. That with no reservoir has each cell at the potentials that favour it least, of those that the two crystals allow. A relaxation has settled once its forces are under 0.12 eV/Å and the next step promises under 0.03 eV, or once they are under 0.35 eV/Å and two steps have gained under 0.03 eV.", "check_against_measurements": {"summary": "This method failed its comparison with measurements on such contacts. Against 47 published barriers of cleanly laid contacts on III–V crystals, nearly all pure metals and two on an antimony-covered face, it was 0.30 eV off (root mean square), and 0.19 eV too low on average. The difference between two contacts on one crystal was 0.22 eV off, which is worse than the 0.17 eV of predicting none, though the difference between two semiconductors under one metal did beat that. These compounds, the ordered alloys and interface energies are unchecked. So these values are this method's, and aren't known to be a real contact's.", "properties": {}}, "notes": ["with one cell, the barrier is that of the arrangement found, and another search could give a different one", "every interface is clean and at 0 K; the search lets the outer 3 to 4 Å of each crystal mix, which for a reactive metal can take up most or all of the contact, as that may be only 11 Å thick", "the search is short and can miss the lowest arrangement, and the barriers have no image lowering or band bending", "the k-mesh is shifted to leave out the zone's centre, so states at a band's very edge aren't sampled; a negative barrier means that the Fermi level lies in the band, and its size is rough", "VASP supplied the band edges' small steps from the k-mesh to the true extrema, and the spin–orbit shift", "the comparison with measurements above has no II–VI crystal; in a separate one, electron barriers on ZnS, ZnTe and CdTe were nearly 0.4 eV too low"], "electron_barrier_eV": 1.78, "hole_barrier_eV": 0.18, "hse06_band_gap_eV": 1.96, "interface_energy_J_per_m2": 1.05, "interface_energy_with_no_reservoir_J_per_m2": 1.89, "values_are": "means over the cells", "cells_without_a_result": 0, "barrier_standard_error_eV": 0.14, "barrier_standard_error_is": "from the 0.14 eV by which such a contact's cells usually scatter", "chemical_potentials_against_the_elements_eV": {"Zn": -0.57, "Te": -0.57, "Ti": -1.84, "Pt": -0.61}, "cells": [{"contact_face": "(100)", "contact_strains_percent": [-1.4, -1.4], "area_angstrom2": 74.8, "formula": "Pt55Te34Ti15Zn37", "electron_barrier_eV": 1.78, "hole_barrier_eV": 0.18, "interface_energy_J_per_m2": 1.05, "k_mesh": [4, 4, 1], "largest_force_eV_per_angstrom": 0.042, "relaxation_settled": true, "thickest_mixed_layer_angstrom": 0.0, "contact_atoms": 70, "contact_atoms_over_3.6_angstrom_from_the_semiconductors": 50, "structure_from_the_learned_potential": {"lattice_angstrom": [[8.647, 0.0, 0.0], [0.0, 8.647, 0.0], [-1.487, 0.066, 40.821]], "species": ["Pt", "Pt", "Pt", "Pt", "Pt", "Ti", "Ti", "Ti", "Ti", "Ti", "Pt", "Pt", "Pt", "Pt", "Pt", "Pt", "Pt", "Pt", "Pt", "Pt", "Zn", "Zn", "Te", "Zn", "Zn", "Zn", "Te", "Te", "Te", "Te", "Zn", "Zn", "Zn", "Zn", "Te", "Te", "Te", "Te", "Zn", "Zn", "Zn", "Zn", "Te", "Te", "Te", "Te", "Zn", "Zn", "Zn", "Zn", "Te", "Te", "Te", "Te", "Zn", "Zn", "Zn", "Zn", "Te", "Te", "Te", "Te", "Zn", "Zn", "Zn", "Zn", "Te", "Te", "Te", "Te", "Zn", "Zn", "Zn", "Zn", "Te", "Te", "Te", "Te", "Zn", "Zn", "Zn", "Zn", "Te", "Te", "Te", "Te", "Zn", "Zn", "Te", "Zn", "Zn", "Pt", "Pt", "Pt", "Pt", "Pt", "Pt", "Pt", "Pt", "Pt", "Pt", "Ti", "Ti", "Ti", "Ti", "Ti", "Pt", "Pt", "Pt", "Pt", "Pt", "Pt", "Pt", "Pt", "Pt", "Pt", "Pt", "Pt", "Pt", "Pt", "Pt", "Ti", "Ti", "Ti", "Ti", "Ti", "Pt", "Pt", "Pt", "Pt", "Pt", "Pt", "Pt", "Pt", "Pt", "Pt", "Pt", "Pt", "Pt", "Pt", "Pt"], "cartesian_positions_angstrom": [[0.178, 6.871, -15.838], [5.395, 5.136, -15.832], [1.889, 3.374, -15.81], [3.605, 8.564, -15.798], [7.137, 1.62, -15.785], [7.958, 4.232, -15.709], [2.799, 5.969, -15.702], [4.527, 2.523, -15.675], [6.208, 7.726, -15.68], [1.041, 0.806, -15.642], [1.06, 5.079, -13.886], [7.074, 5.977, -13.877], [6.225, 3.38, -13.856], [3.668, 4.252, -13.851], [5.359, 0.807, -13.809], [1.925, 7.694, -13.802], [4.501, 6.843, -13.804], [2.801, 1.666, -13.794], [7.952, 8.597, -13.737], [0.161, 2.524, -13.708], [5.387, 5.192, -12.079], [2.008, 3.424, -12.065], [0.139, 6.669, -12.023], [3.718, 8.502, -12.018], [1.057, 0.939, -11.954], [6.881, 1.8, -11.87], [6.481, 8.481, -10.056], [6.45, 4.005, -10.036], [2.181, 4.652, -9.861], [2.242, 0.157, -9.777], [-0.006, 4.311, -8.485], [4.346, 4.268, -8.446], [8.526, 8.62, -8.396], [4.532, 0.067, -8.329], [4.344, 6.477, -6.899], [4.333, 2.192, -6.821], [-0.018, 6.453, -6.885], [-0.012, 2.164, -6.897], [6.486, 2.162, -5.35], [6.486, 6.486, -5.35], [2.162, 2.162, -5.35], [2.162, 6.486, -5.35], [6.486, 4.324, -3.822], [6.486, 8.647, -3.822], [2.162, 4.324, -3.822], [2.162, 8.647, -3.822], [0.0, 0.0, -2.293], [0.0, 4.324, -2.293], [4.324, 0.0, -2.293], [4.324, 4.324, -2.293], [0.0, 2.162, -0.764], [0.0, 6.486, -0.764], [4.324, 2.162, -0.764], [4.324, 6.486, -0.764], [2.162, 6.486, 0.764], [2.162, 2.162, 0.764], [6.486, 6.486, 0.764], [6.486, 2.162, 0.764], [2.162, 8.647, 2.293], [2.162, 4.324, 2.293], [6.486, 8.647, 2.293], [6.486, 4.324, 2.293], [4.324, 4.324, 3.822], [4.324, 0.0, 3.822], [8.647, 4.324, 3.822], [8.647, 0.0, 3.822], [4.324, 6.486, 5.35], [4.324, 2.162, 5.35], [8.647, 6.486, 5.35], [8.647, 2.162, 5.35], [6.488, 2.123, 6.868], [6.482, 6.52, 6.868], [2.165, 2.169, 6.903], [2.158, 6.474, 6.902], [6.478, 4.322, 8.298], [2.161, -0.003, 8.431], [6.486, 8.644, 8.444], [2.157, 4.321, 8.447], [8.55, 4.312, 9.909], [4.404, 4.328, 9.914], [4.307, 0.057, 9.997], [0.016, 8.577, 10.0], [8.146, 2.169, 11.436], [4.812, 6.47, 11.442], [0.321, 6.407, 11.46], [3.993, 2.222, 11.461], [7.163, 6.826, 13.282], [5.804, 1.807, 13.28], [2.156, 8.645, 13.403], [3.79, 5.185, 13.416], [0.525, 3.442, 13.416], [6.478, 8.64, 15.097], [2.155, 4.316, 15.149], [8.195, 5.169, 15.163], [0.374, 7.767, 15.158], [4.762, 3.462, 15.162], [3.938, 0.865, 15.16], [5.617, 6.041, 15.189], [7.343, 2.592, 15.192], [3.006, 6.894, 15.202], [1.303, 1.737, 15.204], [6.477, 4.315, 16.981], [8.178, 0.846, 17.007], [4.774, 7.781, 17.008], [1.269, 6.026, 17.017], [3.038, 2.604, 17.02], [7.359, 6.925, 17.153], [5.597, 1.705, 17.153], [3.865, 5.2, 17.162], [0.445, 3.43, 17.162], [2.156, 8.639, 17.184], [3.885, 0.859, 19.126], [0.427, 7.771, 19.124], [5.616, 6.045, 19.116], [2.155, 4.314, 19.121], [7.341, 2.584, 19.115], [4.749, 3.454, 19.114], [1.287, 1.72, 19.13], [6.478, 8.639, 19.115], [3.021, 6.909, 19.129], [8.206, 5.176, 19.114], [3.014, 2.58, 21.078], [8.208, 0.855, 21.077], [4.748, 7.773, 21.078], [1.286, 6.046, 21.08], [6.477, 4.314, 21.082], [5.61, 1.722, 21.085], [2.159, 8.641, 21.088], [7.344, 6.908, 21.08], [3.882, 5.173, 21.087], [0.424, 3.451, 21.087], [3.881, 0.857, 23.069], [0.424, 7.778, 23.038], [5.619, 6.041, 23.03], [2.154, 4.313, 23.058], [7.341, 2.584, 23.05], [4.748, 3.44, 23.057], [1.287, 1.72, 23.054], [6.474, 8.641, 23.037], [3.019, 6.914, 23.049], [8.208, 5.181, 23.049]]}, "structure_relaxed_in_r2scan": {"lattice_angstrom": [[8.647, 0.0, 0.0], [0.0, 8.647, 0.0], [-1.485, 0.073, 40.855]], "species": ["Pt", "Pt", "Pt", "Pt", "Pt", "Ti", "Ti", "Ti", "Ti", "Ti", "Pt", "Pt", "Pt", "Pt", "Pt", "Pt", "Pt", "Pt", "Pt", "Pt", "Zn", "Zn", "Te", "Zn", "Zn", "Zn", "Te", "Te", "Te", "Te", "Zn", "Zn", "Zn", "Zn", "Te", "Te", "Te", "Te", "Zn", "Zn", "Zn", "Zn", "Te", "Te", "Te", "Te", "Zn", "Zn", "Zn", "Zn", "Te", "Te", "Te", "Te", "Zn", "Zn", "Zn", "Zn", "Te", "Te", "Te", "Te", "Zn", "Zn", "Zn", "Zn", "Te", "Te", "Te", "Te", "Zn", "Zn", "Zn", "Zn", "Te", "Te", "Te", "Te", "Zn", "Zn", "Zn", "Zn", "Te", "Te", "Te", "Te", "Zn", "Zn", "Te", "Zn", "Zn", "Pt", "Pt", "Pt", "Pt", "Pt", "Pt", "Pt", "Pt", "Pt", "Pt", "Ti", "Ti", "Ti", "Ti", "Ti", "Pt", "Pt", "Pt", "Pt", "Pt", "Pt", "Pt", "Pt", "Pt", "Pt", "Pt", "Pt", "Pt", "Pt", "Pt", "Ti", "Ti", "Ti", "Ti", "Ti", "Pt", "Pt", "Pt", "Pt", "Pt", "Pt", "Pt", "Pt", "Pt", "Pt", "Pt", "Pt", "Pt", "Pt", "Pt"], "cartesian_positions_angstrom": [[0.176, 6.868, -15.861], [5.39, 5.132, -15.852], [1.9, 3.361, -15.832], [3.619, 8.558, -15.822], [7.133, 1.613, -15.807], [7.961, 4.218, -15.715], [2.799, 5.968, -15.703], [4.523, 2.507, -15.657], [6.207, 7.714, -15.681], [1.044, 0.804, -15.676], [1.056, 5.081, -13.911], [7.09, 5.964, -13.902], [6.218, 3.375, -13.863], [3.662, 4.245, -13.872], [5.362, 0.814, -13.805], [1.912, 7.688, -13.843], [4.509, 6.84, -13.823], [2.794, 1.658, -13.813], [7.954, 8.58, -13.785], [0.163, 2.518, -13.752], [5.372, 5.17, -12.097], [2.037, 3.448, -12.08], [0.148, 6.664, -12.044], [3.715, 8.502, -12.048], [1.051, 0.997, -11.926], [6.805, 1.82, -11.857], [6.484, 8.491, -10.043], [6.448, 4.018, -10.039], [2.189, 4.624, -9.847], [2.251, 0.099, -9.796], [0.003, 4.31, -8.477], [4.349, 4.254, -8.433], [8.521, 8.628, -8.378], [4.533, 0.082, -8.317], [4.349, 6.476, -6.907], [4.332, 2.192, -6.813], [-0.018, 6.454, -6.887], [-0.01, 2.167, -6.899], [6.486, 2.162, -5.35], [6.486, 6.486, -5.35], [2.162, 2.162, -5.35], [2.162, 6.486, -5.35], [6.486, 4.324, -3.822], [6.486, 8.647, -3.822], [2.162, 4.324, -3.822], [2.162, 8.647, -3.822], [0.0, 0.0, -2.293], [0.0, 4.324, -2.293], [4.324, 0.0, -2.293], [4.324, 4.324, -2.293], [0.0, 2.162, -0.764], [0.0, 6.486, -0.764], [4.324, 2.162, -0.764], [4.324, 6.486, -0.764], [2.162, 6.486, 0.764], [2.162, 2.162, 0.764], [6.486, 6.486, 0.764], [6.486, 2.162, 0.764], [2.162, 8.647, 2.293], [2.162, 4.324, 2.293], [6.486, 8.647, 2.293], [6.486, 4.324, 2.293], [4.324, 4.324, 3.822], [4.324, 0.0, 3.822], [8.647, 4.324, 3.822], [8.647, 0.0, 3.822], [4.324, 6.486, 5.35], [4.324, 2.162, 5.35], [8.647, 6.486, 5.35], [8.647, 2.162, 5.35], [6.489, 2.119, 6.854], [6.482, 6.524, 6.854], [2.167, 2.177, 6.901], [2.157, 6.466, 6.901], [6.483, 4.321, 8.272], [2.161, -0.003, 8.426], [6.485, 8.645, 8.436], [2.16, 4.322, 8.461], [8.527, 4.321, 9.893], [4.439, 4.317, 9.895], [4.314, 0.081, 9.981], [0.008, 8.558, 9.982], [8.153, 2.167, 11.445], [4.81, 6.471, 11.448], [0.324, 6.39, 11.45], [3.992, 2.247, 11.45], [7.129, 6.762, 13.254], [5.831, 1.869, 13.254], [2.156, 8.638, 13.418], [3.809, 5.172, 13.422], [0.505, 3.46, 13.421], [6.48, 8.639, 15.101], [2.156, 4.316, 15.164], [8.181, 5.174, 15.159], [0.382, 7.771, 15.19], [4.777, 3.456, 15.16], [3.929, 0.86, 15.191], [5.611, 6.032, 15.187], [7.348, 2.599, 15.187], [3.008, 6.904, 15.228], [1.305, 1.727, 15.228], [6.479, 4.316, 16.982], [8.179, 0.847, 17.014], [4.781, 7.784, 17.015], [1.277, 6.025, 17.022], [3.035, 2.606, 17.021], [7.356, 6.92, 17.159], [5.605, 1.71, 17.158], [3.87, 5.192, 17.168], [0.441, 3.44, 17.168], [2.154, 8.638, 17.197], [3.886, 0.86, 19.131], [0.425, 7.772, 19.135], [5.616, 6.048, 19.118], [2.156, 4.314, 19.128], [7.341, 2.582, 19.116], [4.751, 3.456, 19.117], [1.288, 1.723, 19.134], [6.479, 8.64, 19.125], [3.022, 6.908, 19.134], [8.208, 5.174, 19.119], [3.021, 2.586, 21.091], [8.21, 0.859, 21.092], [4.75, 7.775, 21.09], [1.292, 6.042, 21.092], [6.478, 4.313, 21.09], [5.61, 1.725, 21.092], [2.159, 8.644, 21.092], [7.343, 6.905, 21.09], [3.886, 5.174, 21.095], [0.425, 3.45, 21.096], [3.881, 0.855, 23.078], [0.425, 7.78, 23.047], [5.62, 6.04, 23.045], [2.158, 4.314, 23.072], [7.341, 2.585, 23.061], [4.754, 3.438, 23.074], [1.285, 1.72, 23.068], [6.475, 8.642, 23.044], [3.022, 6.914, 23.055], [8.213, 5.183, 23.062]]}}], "notes_on_the_results": {"notes": ["the search could add or remove atoms at the chemical potentials given, as if from a reservoir, and the interface energy includes what that gained; had the two crystals been their only source, with pure elements left over, the same cells would give 1.89 J/m², or less if those elements reacted in turn", "the calculated gap is 0.2 to 0.4 eV narrower than the measured one"]}, "run_times": ["structure search with the learned potential PET-MAD (141 atoms): 805 s on 16 vCPUs (AMD EPYC).", "r²SCAN relaxation in our DFT code (141 atoms): 285 s on 16 vCPUs (Intel Xeon).", "r²SCAN single point in our DFT code (141 atoms): 622 s on 60 vCPUs (AMD EPYC)."]}